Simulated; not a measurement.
{"formula": "LiH", "space_group": "Fm-3m", "property": "relaxed structure and ground state", "method": {"name": "rev-vdW-DF2", "program": "VASP 6.6.1", "in_general": "The crystal is relaxed with density functional theory in VASP, a plane-wave PAW code, using rev-vdW-DF2, a nonlocal van der Waals functional, with spin. DFT starts from a learned potential's guess (PET-MAD or PET-OMat) where that lies near the starting structure, and from the starting structure too where the guess goes far. A few collinear magnetic orders are tried wherever a moment survives, and the relaxation keeps the starting symmetry unless such an order lowers it. All this is at 0 K, for perfectly ordered crystals, without zero-point energy, spin–orbit coupling or a Hubbard U. VASP gives the energies, forces and stresses, and our own optimiser moves the atoms and the cell, with the stress corrected for the finite cutoff."}, "values": {"volume_Å3_per_atom": 8.04, "density_g_per_cm3": 0.82, "formation_energy_eV_per_atom": -0.471, "band_gap_eV": 3.12, "least_direct_gap_eV": 3.12, "magnetic_order": "none"}, "structure": {"cell": {"a": 4.006}, "sites": [["Li", "4a", 0, 0, 0], ["H", "4b", 0.5, 0.5, 0.5]], "relaxed_in": "rev-vdW-DF2", "starting_structure": "a measured one, of the deuterated compound, from the Crystallography Open Database", "before_relaxation": {"space_group": "Fm-3m", "cell": {"a": 4.074}, "sites": [["Li", "4a", 0, 0, 0], ["H", "4b", 0.5, 0.5, 0.5]]}}, "measured": ["Measured at an unlisted temperature: a = 4.074 Å (Wu et al., Acta Crystallographica B, 2007; COD 2102764). That crystal had deuterium in place of hydrogen. The relaxed volume is 4.9% smaller."], "notes_on_the_results": {"notes": ["Relaxed LiH: space group Fm-3m, 2 atoms in the primitive cell, 8.04 Å³ per atom, 0.82 g/cm³", "Neighbours: Li has 6 H at 2.00 Å [LiH₆ octahedron]. H has 6 Li at 2.00 Å. The shortest Li–Li distance is 2.83 Å.", "Formation energy: −0.471 eV per atom, from bcc Li (space group Im-3m) and H₂ molecules.", "Magnetism: no moments survive from a start with parallel spins.", "Band gap (rev-vdW-DF2): 3.12 eV, direct, at X."]}, "run_times": {"this_calculation": ["VASP, rev-vdW-DF2 single point, 2 runs (2 atoms): 7 s (7×7×7 k-mesh, spin-polarised, light settings) and 7 s (11×11×11 k-mesh) on 16 vCPUs (AMD EPYC).", "The learned potential PET-OMat, finite-difference Hessian to precondition DFT's relaxation (2 atoms): 10 s on 4 vCPUs (AMD EPYC).", "VASP, rev-vdW-DF2 relaxation (2 atoms, 7×7×7 k-mesh, 3 steps): 11 s on 16 vCPUs (AMD EPYC).", "VASP, rev-vdW-DF2 single point with band energies (2 atoms, 8×8×8 k-mesh, bands at 145 k-points): 11 s on 16 vCPUs (AMD EPYC).", "Together these used 10 vCPU-minutes."]}}